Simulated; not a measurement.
{"title": "Al dissolved in TiN", "series": ["Al in conducting nitrides, between the sites", "Al in conducting nitrides, on a metal's site", "Al in conducting nitrides, on a non-metal's site", "Guests in TiN, between the sites", "Guests in TiN, on the N site", "Guests in TiN, on the Ti site"], "method": "Plane-wave PAW DFT in our DFT code, in a neutral periodic cell of the ideal crystal, of fixed size, at 0 K, with no zero-point energy or spin–orbit coupling. The learned potential PET-OMat-S 1.0 proposed starting structures, and gives none of the values. r²SCAN relaxed them with quicker settings: a 2×2×2 k-mesh, a smearing of 0.2 eV, coarser grids, larger cores for a host's late metals, and plane waves that fade out around 390 eV. r²SCAN's energies are single points at those structures, on a 6×6×6 mesh (interpolated from a coarser one) with that cutoff at 510 eV and a search for lower electronic and magnetic states, and are extrapolated from a smearing of 0.1 eV to none. PBEsol, RPBE and optB86b-vdW gave single points on the coarse mesh, with spin only where r²SCAN has moments and with those structures stretched to each one's own lattice, and take r²SCAN's correction for the mesh.", "definitions": "A solution energy is that of putting one guest atom in the crystal, and is positive where that costs energy. The guest comes from face-centred cubic Al. A removed host atom goes to a reservoir at either of two limits. Each is where the host meets that pure element (hexagonal close-packed Ti; N₂ gas) or, if that comes first, where the other element's vacancies cost nothing. Each method has its own limits, which are named as in r²SCAN. These are outer bounds, which ignore antisites, the host's other compounds and any that the guest would form. A relaxation volume is by how much the defect would swell a free crystal, from the cell's pressure. The strain energy is roughly what that swelling would take off the solution energy, and hasn't been taken off. A route's highest saddle includes the making of any vacancy, and so is its activation energy in equilibrium, along its easiest direction. Routes and sites that aren't listed aren't compared, and may be lower.", "known_errors": "These solution energies haven't been checked against measurements. Interstitials' barriers in compounds haven't been checked against measurements. In compounds, activation energies were on average 51% off the measured ones, and 9 of 10 were too high. That misses our mark for the values. In tests, a final mesh 1.6 times as dense moved 9 solution energies by 0.03 eV on average (0.9% of their size, and 0.06 eV at most). Cells of twice the size moved 15 solution energies by 0.05 eV on average (1.4% of their size, and 0.19 eV at most). VASP in our DFT code's place moved 9 solution energies by 0.01 eV on average (0.3% of their size, and 0.03 eV at most).", "host": {"name": "TiN", "structure": "rock salt", "space_group": "Fm-3m (225)", "r²SCAN lattice constants, Å": [4.232, 4.232, 4.232], "r²SCAN bulk modulus, GPa": 296, "supercell": "128 sites, at least 11.97 Å from their images", "formation energy, eV per atom": {"r²SCAN": -1.95, "PBEsol": -1.93, "RPBE": -1.52, "optB86b-vdW": -1.94}, "r²SCAN mean Bader charges, e": {"Ti": 1.83, "N": -1.83}, "r²SCAN chemical potentials, in eV from the pure elements'": {"Ti-rich (where N vacancies cost nothing)": {"Ti": -0.89, "N": -3.01}, "N-rich (where Ti vacancies cost nothing)": {"Ti": -3.11, "N": -0.8}}}, "sites": {"on the Ti site": {"solution energy, eV": {"against pure Ti": {"r²SCAN": 1.64, "PBEsol": 1.74, "RPBE": 1.58, "optB86b-vdW": 1.65}, "Ti-rich (where N vacancies cost nothing)": {"r²SCAN": 0.75, "PBEsol": 0.65, "RPBE": 0.59, "optB86b-vdW": 0.7}, "N-rich (where Ti vacancies cost nothing)": {"r²SCAN": -1.46, "PBEsol": -1.89, "RPBE": -1.17, "optB86b-vdW": -1.81}}, "agreement": "r²SCAN, PBEsol, RPBE and optB86b-vdW put its value against pure Ti from 1.58 to 1.74 eV, a spread of 10% of r²SCAN's value.", "in r²SCAN": {"guest's nearest atoms' distances, Å": {"N": [2.04, 2.04, 2.05, 2.05, 2.05, 2.05]}, "guest's Bader charge, e": 2.54, "guest's Bader volume, Å³": 3.4, "guest's moment, μB": 0.0, "relaxation volume, Å³": -1.9, "those distances in the perfect crystal, Å": {"N": [2.12, 2.12, 2.12, 2.12, 2.12, 2.12]}, "guest's distance from the site, Å": 0.0, "largest move of a host atom, Å": 0.07, "strain energy of the fixed cell, eV": 0.0, "atoms around the guest (x y z from it, Å)": "N 2.04 0.00 0.00; N 0.00 2.04 0.00; N 0.00 0.00 2.05; N 0.00 -2.05 0.00; N 0.00 0.00 -2.05; N -2.05 0.00 0.00; Ti 0.00 2.12 -2.12; Ti 2.12 -2.12 0.00; Ti 2.12 0.00 -2.12; Ti -2.12 2.12 0.00; Ti 0.00 -2.12 2.12; Ti -2.12 0.00 2.12; Ti 2.12 2.12 0.00; Ti 0.00 2.12 2.12; Ti 2.12 0.00 2.12; Ti 0.00 -2.12 -2.12; Ti -2.12 0.00 -2.12; Ti -2.12 -2.12 0.00"}}, "on the N site": {"solution energy, eV": {"against pure N": {"r²SCAN": 9.29, "PBEsol": 8.81, "RPBE": 7.91, "optB86b-vdW": 8.74}, "Ti-rich (where N vacancies cost nothing)": {"r²SCAN": 6.28, "PBEsol": 6.04, "RPBE": 5.86, "optB86b-vdW": 5.81}, "N-rich (where Ti vacancies cost nothing)": {"r²SCAN": 8.49, "PBEsol": 8.58, "RPBE": 7.63, "optB86b-vdW": 8.32}}, "agreement": "r²SCAN, PBEsol, RPBE and optB86b-vdW put its value against pure N from 7.91 to 9.29 eV, a spread of 15% of r²SCAN's value.", "in r²SCAN": {"guest's nearest atoms' distances, Å": {"Ti": [2.3, 2.3, 2.3, 2.3, 2.3, 2.3]}, "guest's Bader charge, e": -0.16, "guest's Bader volume, Å³": 12.9, "guest's moment, μB": 0.0, "relaxation volume, Å³": 13.0, "those distances in the perfect crystal, Å": {"Ti": [2.12, 2.12, 2.12, 2.12, 2.12, 2.12]}, "guest's distance from the site, Å": 0.0, "largest move of a host atom, Å": 0.19, "strain energy of the fixed cell, eV": 0.13, "atoms around the guest (x y z from it, Å)": "Ti 0.00 2.30 0.00; Ti 2.30 0.00 0.00; Ti 0.00 0.00 -2.30; Ti -2.30 0.00 0.00; Ti 0.00 -2.30 0.00; Ti 0.00 0.00 2.30; N 2.14 2.14 0.00; N -2.14 0.00 -2.14; N 0.00 2.14 2.14; N 0.00 -2.14 -2.14; N 0.00 2.14 -2.14; N -2.14 2.14 0.00; N -2.14 -2.14 0.00; N 2.14 0.00 2.14; N 2.14 0.00 -2.14; N -2.14 0.00 2.14; N 2.14 -2.14 0.00; N 0.00 -2.14 2.14"}}, "added, as an interstitial": {"solution energy, eV": {"r²SCAN": 8.18, "PBEsol": 8.15, "RPBE": 7.68, "optB86b-vdW": 7.88}, "agreement": "r²SCAN, PBEsol, RPBE and optB86b-vdW put it from 7.68 to 8.18 eV, a spread of 6% of r²SCAN's value.", "in r²SCAN": {"form": "The guest lies off the sites, 1.83 Å from the nearest.", "guest's nearest atoms' distances, Å": {"N": [1.8, 1.8, 1.8, 1.8], "Ti": [2.27, 2.27, 2.27, 2.27]}, "guest's Bader charge, e": 2.43, "guest's Bader volume, Å³": 2.9, "guest's moment, μB": 0.0, "relaxation volume, Å³": 18.6, "atoms around the guest (x y z from it, Å)": "N -1.04 1.04 1.04; N 1.04 1.04 -1.04; N 1.04 -1.04 1.04; N -1.04 -1.04 -1.04; Ti -1.31 1.31 -1.31; Ti 1.31 -1.31 -1.31; Ti -1.31 -1.31 1.31; Ti 1.31 1.31 1.31", "strain energy of the fixed cell, eV": 0.26}}}, "compared": {"Ti-rich (where N vacancies cost nothing)": {"lowest of these sites": {"r²SCAN": "Ti site", "PBEsol": "Ti site", "RPBE": "Ti site", "optB86b-vdW": "Ti site"}, "each route's highest saddle over the guest on its lowest site, eV": {"as an interstitial": {"r²SCAN": 9.32, "PBEsol": 9.39, "RPBE": 8.84, "optB86b-vdW": 9.02}, "by Ti vacancies": {"r²SCAN": 5.89, "PBEsol": 6.36, "RPBE": 5.12, "optB86b-vdW": 6.2}, "by N vacancies": {"r²SCAN": 7.59, "PBEsol": 7.39, "RPBE": 7.02, "optB86b-vdW": 7.12}}, "lowest of these routes": {"r²SCAN": "by Ti vacancies", "PBEsol": "by Ti vacancies", "RPBE": "by Ti vacancies", "optB86b-vdW": "by Ti vacancies"}}, "N-rich (where Ti vacancies cost nothing)": {"lowest of these sites": {"r²SCAN": "Ti site", "PBEsol": "Ti site", "RPBE": "Ti site", "optB86b-vdW": "Ti site"}, "each route's highest saddle over the guest on its lowest site, or in a pair with a vacancy where that lies lower, eV": {"as an interstitial": {"r²SCAN": 11.67, "PBEsol": 12.04, "RPBE": 10.71, "optB86b-vdW": 11.65}, "by Ti vacancies": {"r²SCAN": 3.81, "PBEsol": 3.92, "RPBE": 3.47, "optB86b-vdW": 3.8}, "by N vacancies": {"r²SCAN": 14.36, "PBEsol": 15.11, "RPBE": 12.43, "optB86b-vdW": 14.78}}, "such a pair's depth under the lowest site, with its vacancy paid for and with no clusters, eV": {"on Ti sites": {"r²SCAN": 0.13, "PBEsol": 0.1, "RPBE": 0.11, "optB86b-vdW": 0.11}}, "lowest of these routes": {"r²SCAN": "by Ti vacancies", "PBEsol": "by Ti vacancies", "RPBE": "by Ti vacancies", "optB86b-vdW": "by Ti vacancies"}}}, "run_times": ["r²SCAN relaxation of the perfect supercell, in our DFT code (128 atoms): 56 s on 16 vCPUs (AMD EPYC).", "r²SCAN single points at the full cutoff, on the fine mesh with a search for lower electronic states, and on the coarse mesh, in our DFT code, 5 runs (128 to 129 atoms): 344 to 639 s each on 32 vCPUs (AMD EPYC, Intel Xeon).", "single points in PBEsol, RPBE, optB86b-vdW, in our DFT code, 4 runs (128 to 129 atoms): 128 to 410 s each on 8 vCPUs (AMD EPYC).", "relaxations of a reference crystal or molecule in each functional, in our DFT code, 8 runs (2 to 4 atoms): 4 to 13 s each on 8 vCPUs (AMD EPYC).", "a search for single sites' forms with the learned potential PET-OMat-S 1.0, which only proposes structures, 2 runs (128 atoms): 70 to 73 s each on 4 vCPUs (AMD EPYC).", "r²SCAN relaxations of one site, in our DFT code, 2 runs (128 atoms): 70 to 114 s each on 8 vCPUs (AMD EPYC).", "a search for forms and paths with the learned potential PET-OMat-S 1.0, which only proposes structures (129 atoms): 540 s on 8 vCPUs (AMD EPYC).", "a stretch of the search for the lowest path, which is many r²SCAN relaxations and elastic bands, in our DFT code (129 atoms): 1,223 s on 16 vCPUs (AMD EPYC).", "single points in HSE06, in our DFT code (129 atoms): 51 s on one H200."]}